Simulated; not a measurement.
{"formula": "KLiBe2Cl6", "space_group": "R-3", "property": "relaxed structure and formation energy", "method": {"name": "r²SCAN+rVV10", "program": "dft"}, "notes": ["A learned potential took the relaxation's first steps, and DFT finished it. No distortion of lower symmetry was looked for, except any that an order of spins or orbitals brings, so the crystal may be unstable against one.", "The hull is built from a list of measured and predicted phases of these elements, in the same method. Most of those were relaxed by a learned potential and then loosely by DFT, which in a few left the potential's cell as it was.", "The formation energy is relative to bcc K, bcc Li, hcp Be and Cl₂ molecules.", "Our list of phases has no other structure of this formula, so none was compared.", "The gap of a halide in r²SCAN+rVV10 is typically 25 to 35% too narrow, by our tests."], "structure": {"cell": {"a": 6.404, "c": 20.352}, "sites": [["K", "3a", 0, 0, 0], ["Li", "3b", 0, 0, 0.5], ["Be", "6c", 0, 0, 0.2378], ["Cl", "18f", 0.0142, 0.3896, 0.908]], "relaxed_in": "r²SCAN+rVV10", "before_relaxation": {"source": "a calculated one from the Alexandria database", "space_group": "R-3", "cell": {"a": 6.496, "c": 21.676}, "sites": [["K", "3a", 0, 0, 0], ["Li", "3b", 0, 0, 0.5], ["Be", "6c", 0, 0, 0.2367], ["Cl", "18f", 0.0181, 0.3928, 0.9066]]}}, "values": {"formation_energy_eV_per_atom": -1.874, "energy_above_hull_meV_per_atom": 62, "cohesive_energy_eV_per_atom": 3.69, "band_gap_eV": 6.45, "gap_is_direct": false, "least_direct_gap_eV": 6.51, "density_g_per_cm3": 1.91, "volume_Å3_per_atom": 24.1, "magnetic_order": "none", "dimensions_of_bonding": 3, "is_polar": false, "nearest_neighbours_Å": {"Be–Cl": 1.92, "Li–Cl": 2.57, "K–Cl": 3.08}, "neighbours": {"K": "6 Cl at 3.08 Å [KCl₆ octahedron, angles 87 to 93°]", "Li": "6 Cl at 2.57 Å [LiCl₆ octahedron]", "Be": "3 Cl at 1.92 Å [BeCl₃ trigonal plane]", "Cl": "1 Be at 1.92 Å, 1 Li at 2.57 Å and 1 K at 3.08 Å"}, "shortest_distances_of_other_pairs_Å": {"Li–Be": 3.97}, "lowest_mixture_of_other_formulas": [{"formula": "K2BeCl4", "space_group": "Pnma", "share_of_atoms": 0.35, "formation_energy_eV_per_atom": -2.112, "structure_is_from": "the Materials Project"}, {"formula": "Li2BeCl4", "space_group": "Pnma", "share_of_atoms": 0.35, "formation_energy_eV_per_atom": -1.957, "structure_is_from": "the Materials Project"}, {"formula": "BeCl2", "space_group": "I4_1/acd", "share_of_atoms": 0.3, "formation_energy_eV_per_atom": -1.707, "structure_is_from": "the Materials Project"}], "energy_above_that_mixture_meV_per_atom": 62}, "notes_on_the_results": {"notes": ["Through its 6 Cl, Li shares corners with 6 Be. Through its 3 Cl, Be shares corners with 3 Li. That count leaves out K.", "No moments survive from a start with parallel spins.", "The band gap is indirect, from a point near k = (0.43, 0.14, 0) to Γ. The least direct gap lies at Γ. Here k is in the reciprocal axes of the conventional cell."], "on_the_method": {"known_error": "On compounds with a large volume per atom in our tests, it missed measured formation enthalpies by 0.06 eV per atom and volumes by 1.7% on average. Its competing phases and elements may have used any of our builds. Put on one zero, their energies agreed within 0.13 meV per atom in nine of ten, but about one magnetic run in fifty ended in another state."}}, "run_times": {"relaxation_and_ground_state": ["The learned potential PET-MAD, first guess at the structure, which DFT may not use (10 atoms): 14 s on 4 vCPUs (Intel Xeon).", "r²SCAN+rVV10 single point, 2 runs (10 atoms): 7 s (196 k-points) and 8 s (50 k-points, spin-polarised) on 4 vCPUs (Intel Xeon).", "r²SCAN+rVV10 relaxation (10 atoms, 50 k-points, 5 steps): 4 s on 16 vCPUs (Intel Xeon).", "r²SCAN+rVV10 single point with band energies (10 atoms, 50 k-points, bands at 64 k-points): 4 s on 16 vCPUs (Intel Xeon).", "r²SCAN+rVV10 single point with band energies (10 atoms, 50 k-points, bands at 18 k-points): 5 s on 4 vCPUs (Intel Xeon).", "Together these used 4.4 vCPU-minutes."]}}